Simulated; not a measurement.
{"formula": "LaRh5SnP2", "space_group": "P4/mmm", "property": "plasma frequency and Fermi velocity", "method": {"name": "r²SCAN", "program": "The DFT code and BoltzTraP2 26.3.1", "known_error": "In our tests on 28 metals, its plasma frequencies missed the measured ones by 13% in the median and were mostly too high, most of all in the magnets Fe and FeSn, at 1.7 and 2.6 times the measured."}, "notes": ["BoltzTraP2 interpolated the bands from 315 irreducible k-points. The sums over the Fermi surface are at 300 K, without spin–orbit coupling. The plasma frequency is Drude's, unscreened. All electrons are taken to have one mean free path λ, which isn't calculated. Correlations that make electrons heavier are left out."], "structure": {"cell": {"a": 4.066, "c": 10}, "sites": [["La", "1a", 0, 0, 0], ["Rh", "1c", 0.5, 0.5, 0], ["Rh", "4i", 0, 0.5, 0.3267], ["Sn", "1b", 0, 0, 0.5], ["P", "2h", 0.5, 0.5, 0.2271]], "relaxed_in": "r²SCAN", "starting_structure": "a calculated one from the Alexandria database"}, "values": {"plasma_frequency_eV": 3.96, "rms_fermi_velocity_1e5_m_per_s": 5.27, "resistivity_times_mean_free_path_1e-16_ohm_m2": 17.2, "lowest_plasma_frequency_eV": 3.31, "highest_plasma_frequency_eV": 5.02, "resistivity_times_mean_free_path_along_best_axis_1e-16_ohm_m2": 11.5, "resistivity_times_mean_free_path_along_worst_axis_1e-16_ohm_m2": 23.0}, "ground_state": {"method": "r²SCAN", "program": "dft", "energy_above_hull_meV_per_atom": 71, "magnetic_order": "none"}, "notes_on_the_results": {"notes": ["The plasma frequency is 3.31 eV in the ab plane and 5.02 along c, with a root mean square of 3.96. On their own k-mesh, these sums have 0.40 states per eV and atom at the Fermi level.", "The resistivity times λ is 23.0 × 10⁻¹⁶ Ω m² in the ab plane and 11.5 along c, with a harmonic mean of 17.2."]}, "run_times": {"this_property": ["r²SCAN single point with band energies (9 atoms, 256 k-points, bands at 56 k-points): 10 s on 4 vCPUs (AMD EPYC).", "r²SCAN single point with band energies, 4 runs (9 atoms, 256 k-points): from 6 s (bands at 135 k-points) to 18 s (bands at 315 k-points) on 16 vCPUs, summing to 43 s.", "BoltzTraP2, band interpolation and Boltzmann transport, 3 runs (9 atoms, 6 bands): from 6 s (56 irreducible k-points) to 6 s (315 irreducible k-points) on 4 vCPUs (AMD EPYC), summing to 18 s.", "Together these used 13 vCPU-minutes."]}}